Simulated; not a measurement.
{"formula": "Pb3Y2Sn3S12", "space_group": "Pmc2_1", "property": "spin–orbit splittings at the band edges", "method": {"name": "r²SCAN with spin–orbit coupling", "program": "dft", "known_error": "In our tests on 11 semiconductors with no atom heavier than tellurium, r²SCAN's split-off energies were typically 5% under the measured ones (in Carrier and Wei, arXiv:cond-mat/0403409), while its gaps are usually too narrow, and its spin splittings have had only one test against measurement (Sakano et al., arXiv:1205.3005)."}, "notes": ["The bands, and so the gap, were made self-consistent with spin–orbit coupling, with no atom moved.", "Coordinates of k are in the reciprocal axes of the conventional cell."], "caution": "The crystal's structure or ground state is in some doubt; see the notes after the results.", "structure": {"cell": {"a": 3.919, "b": 20.379, "c": 11.619}, "sites": [["Pb", "2a", 0, 0.0845, 0], ["Pb", "2a", 0, 0.2619, 0.193], ["Pb", "2a", 0, 0.3774, 0.5597], ["Y", "2a", 0, 0.1066, 0.6182], ["Y", "2a", 0, 0.4119, 0.934], ["Sn", "2b", 0.5, 0.0901, 0.3113], ["Sn", "2b", 0.5, 0.2496, 0.7924], ["Sn", "2b", 0.5, 0.429, 0.2821], ["S", "2a", 0, 0.0191, 0.2279], ["S", "2a", 0, 0.1598, 0.3923], ["S", "2a", 0, 0.2436, 0.6412], ["S", "2a", 0, 0.2607, 0.9361], ["S", "2a", 0, 0.495, 0.2269], ["S", "2b", 0.5, 0.0324, 0.5041], ["S", "2b", 0.5, 0.1254, 0.7841], ["S", "2b", 0.5, 0.1586, 0.1303], ["S", "2b", 0.5, 0.3254, 0.3875], ["S", "2b", 0.5, 0.3628, 0.0951], ["S", "2b", 0.5, 0.3724, 0.771], ["S", "2b", 0.5, 0.4907, 0.4713]], "relaxed_in": "r²SCAN", "starting_structure": "a calculated one from the Materials Project"}, "values": {"r²SCAN_gap_without_the_coupling_eV": 0.99, "r²SCAN_gap_with_the_coupling_eV": 0.96, "valence_top_at": "near k = (0, 0.42, 0)", "conduction_bottom_at": "Γ", "valence_spin_splitting_meV": 4, "valence_spin_splitting_coefficient_α_eV_Å": 0.07, "conduction_spin_splitting_meV": 0, "conduction_spin_splitting_coefficient_α_eV_Å": "under 0.05"}, "ground_state": {"method": "r²SCAN", "program": "dft", "energy_above_hull_meV_per_atom": 7, "magnetic_order": "none"}, "notes_on_the_results": {"notes": ["Without the coupling, neither edge is a threefold level that lies clear of the other bands, so no split-off energy is given.", "Spins at the valence edge: the band's two branches lie 3.7 meV apart. The edge lies 0.026 Å⁻¹ from the zone-boundary point k = (0, 0.5, 0), where time reversal makes them meet, and 1.1 meV higher than the band there. Near that point they part by 2αk, with a linear coefficient α of 0.07 eV Å along [0 1 0] and next to nothing across it. The spins keep mostly to one axis, along [1 0 0]. Their component along it makes up 99% of their squared length, with each direction of k weighted by its splitting squared. But the spin–orbit field that splits the branches keeps less to one axis than the spins do, since they follow it more fully along some axes than along others. The field's share, which is the largest α² over the sum of α² along α's three principal axes, is 93%, and counts as the overall share. Rashba's pattern makes up 57% of the spins' squared length, with the same weights.", "Spins at the conduction edge: the band's two branches lie within 1 meV of each other. Near Γ they have no splitting that is linear in k, or one with a coefficient under 0.05 eV Å. The fit gives about 0.035, which is too small to be resolved here.", "The remaining notes are on the crystal's structure and ground state.", "Spin–orbit coupling narrows the gap in r²SCAN little, if at all. In our tests on such compounds of Pb, Bi or Po, that gap was typically 20 to 30% narrower than HSE06's, which may itself be too wide."]}, "run_times": {"this_property": ["r²SCAN+SOC single point with band energies (40 atoms, 20 k-points, with a search for the band edges over many further k-points): 6.7 min on 16 vCPUs (AMD EPYC)."]}}